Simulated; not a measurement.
{"material": "Si/Si₀.₄₆₈₇₅Ge₀.₅₃₁₂₅ on Ge(001)", "family": "junctions of silicon, germanium and tin", "design": {"substrate": "Ge", "face": "001", "first": "Si", "second": "Si0.46875Ge0.53125"}, "junction": "Si/Si₀.₄₆₈₇₅Ge₀.₅₃₁₂₅ on Ge(001)", "substrate": "Ge", "face": "001", "method": "VASP. Each layer is strained to the substrate's lattice and relaxed in r²SCAN+rVV10. Its band edges are HSE06's, plus the shift that spin–orbit coupling gives the valence edge in r²SCAN. A superlattice of the two, relaxed in r²SCAN, lines them up. An alloy's conduction edge is the centre of its lowest unfolded valley. Its valence edge comes from the centre of its cell's three top levels, split again by the standard three-band formula, with its parents' calculated splitting under this strain and the cell's own strength of spin–orbit coupling.", "check_against_measurements": {"summary": "Against 19 measured junctions on (001), the barrier for holes missed by 0.10 eV on average, which passed narrowly. Most were measured by only one laboratory each, 17 have pure silicon as one side, and only three differ in tin, by up to 10%. The four barriers for electrons all join silicon to alloys with at most 35% germanium, so those in germanium-rich or tin alloys are unchecked, as are junctions of germanium with its tin alloys, the (110) face and the gaps.", "properties": {"barrier for holes": {"bar": "met", "least_change_taken_as_resolved": "0.2 eV"}, "barrier for electrons": {"bar": "missed, with only four measured junctions against the six needed, though those were 0.05 eV off on average", "least_change_taken_as_resolved": "0.2 eV"}}}, "limits": "The atoms are at rest and the interfaces abrupt. Each layer is taken as coherent and uniform, whether or not it could be grown so. This method's gaps are mostly too small, by up to about 0.3 eV in cubic III–V compounds, 0.5 in cubic II–VI ones and 0.9 in ZnO, so it can close a narrow gap that is really open. Against the centre of the top levels in cells of 256 atoms, in r²SCAN without spin–orbit coupling, an alloy's valence edge was mostly within 0.04 eV, but up to 0.12 too low in alloys of very unlike anions, whose highest, partly localised level lay up to 0.18 above it. The small cell also mixes the valleys, so the conduction edge can lie 0.3 eV above the cell's lowest level, and is then uncertain by about 0.1.", "definition": "A barrier is the step in energy that a carrier meets in passing from the first layer into the second, as the mean of the superlattice's two interfaces. For electrons it is the second layer's conduction edge less the first's, and for holes the first layer's valence edge less the second's.", "barriers_eV": {"HSE06": {"electrons": 0.461, "holes": -0.227}, "HSE06 with spin–orbit coupling": {"electrons": 0.461, "holes": -0.248}}, "alignment_as_calculated": "of type II, with electrons in the first layer and holes in the second, whose edges lie 0.22 eV apart", "first_layer": {"material": "Si", "cell": "four atoms", "unstrained_a_by_Vegards_law_A": 5.432, "mean_strain_in_plane_percent": 4.01, "strain_along_growth_axis_percent": -3.08, "mean_tensile_stress_in_plane_GPa": 6.6, "mean_bond_lengths_A": {"Si–Si": 2.392}, "band_gap_eV": {"HSE06": 0.469, "HSE06 with spin–orbit coupling": 0.469}, "HSE06_valleys_above_conduction_edge_eV": {"Δ": [0.65, 0.65, -0.0], "X": [0.78, 0.78, 0.22], "L": [1.11, 1.11, 1.11, 1.11], "Γ": [2.34]}, "r2SCAN_splitting_of_top_two_valence_bands_eV": 0.465, "structure_before_relaxing": {"cell_A": [[3.995, 0.0, 0.0], [0.0, 3.995, 0.0], [0.0, 0.0, 5.235]], "symbols": ["Si", "Si", "Si", "Si"], "positions_A": [[0.0, 0.0, 0.654], [1.998, 0.0, 1.963], [1.998, 1.998, 3.272], [0.0, 1.998, 4.58]]}, "structure_after_relaxing": {"cell_A": [[3.995, 0.0, 0.0], [0.0, 3.995, 0.0], [0.0, 0.0, 5.265]], "symbols": ["Si", "Si", "Si", "Si"], "positions_A": [[-0.0, 0.0, 0.658], [1.998, -0.0, 1.974], [1.998, 1.998, 3.29], [0.0, 1.998, 4.607]]}}, "second_layer": {"material": "Si0.46875Ge0.53125", "cell": "one special quasirandom structure of 32 atoms", "unstrained_a_by_Vegards_law_A": 5.548, "mean_strain_in_plane_percent": 1.84, "strain_along_growth_axis_percent": -1.61, "mean_tensile_stress_in_plane_GPa": 3.1, "mean_bond_lengths_A": {"Ge–Ge": 2.459, "Si–Ge": 2.415, "Si–Si": 2.379}, "band_gap_eV": {"HSE06": 0.703, "HSE06 with spin–orbit coupling": 0.681}, "HSE06_valleys_above_conduction_edge_eV": {"Δ": [0.35, 0.35, 0.0], "X": [0.46, 0.46, 0.15], "L": [0.44, 0.45, 0.45, 0.46], "Γ": [1.3]}, "splitting_of_top_two_valence_bands_from_its_parents_under_this_strain_eV": 0.201, "small_cells_own_highest_level_above_the_valence_edge_eV": -0.004, "structure_before_relaxing": {"cell_A": [[7.99, 0.0, 0.0], [0.0, 7.99, 0.0], [0.0, 0.0, 10.908]], "symbols": ["Ge", "Ge", "Ge", "Ge", "Si", "Si", "Si", "Ge", "Ge", "Si", "Ge", "Ge", "Si", "Ge", "Ge", "Ge", "Ge", "Si", "Si", "Si", "Si", "Ge", "Si", "Si", "Ge", "Ge", "Ge", "Si", "Si", "Si", "Ge", "Si"], "positions_A": [[0.0, 0.0, 0.682], [1.998, 0.0, 2.045], [1.998, 1.998, 3.409], [0.0, 1.998, 4.772], [0.0, 0.0, 6.136], [1.998, 0.0, 7.499], [1.998, 1.998, 8.862], [0.0, 1.998, 10.226], [0.0, 3.995, 0.682], [1.998, 3.995, 2.045], [1.998, 5.993, 3.409], [0.0, 5.993, 4.772], [0.0, 3.995, 6.136], [1.998, 3.995, 7.499], [1.998, 5.993, 8.862], [0.0, 5.993, 10.226], [3.995, 0.0, 0.682], [5.993, 0.0, 2.045], [5.993, 1.998, 3.409], [3.995, 1.998, 4.772], [3.995, 0.0, 6.136], [5.993, 0.0, 7.499], [5.993, 1.998, 8.862], [3.995, 1.998, 10.226], [3.995, 3.995, 0.682], [5.993, 3.995, 2.045], [5.993, 5.993, 3.409], [3.995, 5.993, 4.772], [3.995, 3.995, 6.136], [5.993, 3.995, 7.499], [5.993, 5.993, 8.862], [3.995, 5.993, 10.226]]}, "structure_after_relaxing": {"cell_A": [[7.99, 0.0, 0.0], [0.0, 7.99, 0.0], [0.0, 0.0, 10.917]], "symbols": ["Ge", "Ge", "Ge", "Ge", "Si", "Si", "Si", "Ge", "Ge", "Si", "Ge", "Ge", "Si", "Ge", "Ge", "Ge", "Ge", "Si", "Si", "Si", "Si", "Ge", "Si", "Si", "Ge", "Ge", "Ge", "Si", "Si", "Si", "Ge", "Si"], "positions_A": [[-0.035, 0.014, 0.707], [2.014, 0.004, 2.053], [2.029, 2.028, 3.434], [-0.028, 1.997, 4.797], [0.025, 0.012, 6.174], [2.013, 0.031, 7.478], [2.028, 1.969, 8.846], [0.0, 1.998, 10.179], [0.027, 3.982, 0.706], [2.014, 3.99, 2.053], [2.029, 5.961, 3.435], [-0.001, 5.992, 4.835], [-0.032, 3.982, 6.174], [2.014, 3.964, 7.478], [2.029, 6.024, 8.848], [-0.004, 5.993, 10.233], [4.03, 0.012, 0.647], [5.975, 0.03, 2.073], [5.961, 1.968, 3.433], [4.021, 1.997, 4.795], [3.971, 0.011, 6.119], [5.978, 0.027, 7.485], [5.962, 2.026, 8.847], [3.995, 1.998, 10.18], [3.967, 3.984, 0.647], [5.975, 3.965, 2.074], [5.962, 6.024, 3.435], [3.996, 5.992, 4.828], [4.029, 3.983, 6.119], [5.978, 3.968, 7.485], [5.961, 5.962, 8.849], [3.999, 5.993, 10.229]]}}, "superlattice_before_relaxing": {"cell_A": [[7.99, 0.0, 0.0], [0.0, 7.99, 0.0], [0.0, 0.0, 32.17]], "symbols": ["Si", "Si", "Si", "Si", "Si", "Si", "Si", "Si", "Si", "Si", "Si", "Si", "Si", "Si", "Si", "Si", "Si", "Si", "Si", "Si", "Si", "Si", "Si", "Si", "Si", "Si", "Si", "Si", "Si", "Si", "Si", "Si", "Si", "Si", "Si", "Si", "Si", "Si", "Si", "Si", "Si", "Si", "Si", "Si", "Si", "Si", "Si", "Si", "Ge", "Ge", "Ge", "Ge", "Si", "Si", "Si", "Ge", "Ge", "Si", "Ge", "Ge", "Si", "Ge", "Ge", "Ge", "Ge", "Si", "Si", "Si", "Si", "Ge", "Si", "Si", "Ge", "Ge", "Ge", "Si", "Si", "Si", "Ge", "Si", "Ge", "Ge", "Ge", "Ge", "Ge", "Si", "Ge", "Ge", "Ge", "Si", "Si", "Si", "Ge", "Ge", "Ge", "Si"], "positions_A": [[7.99, 7.99, 0.658], [1.998, 7.99, 1.974], [1.998, 1.998, 3.29], [7.99, 1.998, 4.607], [7.99, 7.99, 5.923], [1.998, 7.99, 7.239], [1.998, 1.998, 8.555], [7.99, 1.998, 9.871], [7.99, 7.99, 11.187], [1.998, 7.99, 12.504], [1.998, 1.998, 13.82], [7.99, 1.998, 15.136], [7.99, 3.995, 0.658], [1.998, 3.995, 1.974], [1.998, 5.993, 3.29], [7.99, 5.993, 4.607], [7.99, 3.995, 5.923], [1.998, 3.995, 7.239], [1.998, 5.993, 8.555], [7.99, 5.993, 9.871], [7.99, 3.995, 11.187], [1.998, 3.995, 12.504], [1.998, 5.993, 13.82], [7.99, 5.993, 15.136], [3.995, 7.99, 0.658], [5.993, 7.99, 1.974], [5.993, 1.998, 3.29], [3.995, 1.998, 4.607], [3.995, 7.99, 5.923], [5.993, 7.99, 7.239], [5.993, 1.998, 8.555], [3.995, 1.998, 9.871], [3.995, 7.99, 11.187], [5.993, 7.99, 12.504], [5.993, 1.998, 13.82], [3.995, 1.998, 15.136], [3.995, 3.995, 0.658], [5.993, 3.995, 1.974], [5.993, 5.993, 3.29], [3.995, 5.993, 4.607], [3.995, 3.995, 5.923], [5.993, 3.995, 7.239], [5.993, 5.993, 8.555], [3.995, 5.993, 9.871], [3.995, 3.995, 11.187], [5.993, 3.995, 12.504], [5.993, 5.993, 13.82], [3.995, 5.993, 15.136], [7.956, 0.014, 16.501], [2.014, 0.004, 17.847], [2.029, 2.028, 19.228], [7.963, 1.997, 20.591], [0.025, 0.012, 21.968], [2.013, 0.031, 23.272], [2.028, 1.969, 24.64], [0.0, 1.998, 25.973], [0.027, 3.982, 16.5], [2.014, 3.99, 17.847], [2.029, 5.961, 19.229], [7.99, 5.992, 20.629], [7.958, 3.982, 21.968], [2.014, 3.964, 23.272], [2.029, 6.024, 24.642], [7.987, 5.993, 26.027], [4.03, 0.012, 16.441], [5.975, 0.03, 17.867], [5.961, 1.968, 19.227], [4.021, 1.997, 20.589], [3.971, 0.011, 21.913], [5.978, 0.027, 23.279], [5.962, 2.026, 24.641], [3.995, 1.998, 25.974], [3.967, 3.984, 16.441], [5.975, 3.965, 17.868], [5.962, 6.024, 19.229], [3.996, 5.992, 20.622], [4.029, 3.983, 21.913], [5.978, 3.968, 23.279], [5.961, 5.962, 24.643], [3.999, 5.993, 26.023], [7.956, 0.014, 27.418], [2.014, 0.004, 28.764], [2.029, 2.028, 30.145], [7.963, 1.997, 31.509], [0.027, 3.982, 27.418], [2.014, 3.99, 28.764], [2.029, 5.961, 30.147], [7.99, 5.992, 31.546], [4.03, 0.012, 27.358], [5.975, 0.03, 28.785], [5.961, 1.968, 30.144], [4.021, 1.997, 31.507], [3.967, 3.984, 27.358], [5.975, 3.965, 28.785], [5.962, 6.024, 30.147], [3.996, 5.992, 31.54]]}, "superlattice_after_relaxing": {"cell_A": [[7.99, 0.0, 0.0], [0.0, 7.99, 0.0], [0.0, 0.0, 32.17]], "symbols": ["Si", "Si", "Si", "Si", "Si", "Si", "Si", "Si", "Si", "Si", "Si", "Si", "Si", "Si", "Si", "Si", "Si", "Si", "Si", "Si", "Si", "Si", "Si", "Si", "Si", "Si", "Si", "Si", "Si", "Si", "Si", "Si", "Si", "Si", "Si", "Si", "Si", "Si", "Si", "Si", "Si", "Si", "Si", "Si", "Si", "Si", "Si", "Si", "Ge", "Ge", "Ge", "Ge", "Si", "Si", "Si", "Ge", "Ge", "Si", "Ge", "Ge", "Si", "Ge", "Ge", "Ge", "Ge", "Si", "Si", "Si", "Si", "Ge", "Si", "Si", "Ge", "Ge", "Ge", "Si", "Si", "Si", "Ge", "Si", "Ge", "Ge", "Ge", "Ge", "Ge", "Si", "Ge", "Ge", "Ge", "Si", "Si", "Si", "Ge", "Ge", "Ge", "Si"], "positions_A": [[7.992, 7.993, 0.701], [2.006, 7.995, 1.992], [2.001, 1.999, 3.305], [7.991, 1.997, 4.615], [7.992, 7.99, 5.927], [1.997, 7.99, 7.242], [1.998, 1.997, 8.554], [7.991, 1.998, 9.867], [7.989, 7.99, 11.178], [1.996, 7.988, 12.489], [1.993, 1.992, 13.802], [7.99, 1.998, 15.116], [7.98, 3.991, 0.701], [2.006, 3.99, 1.982], [2.001, 5.991, 3.297], [7.993, 5.992, 4.613], [7.991, 3.995, 5.927], [1.997, 3.995, 7.242], [1.998, 5.993, 8.554], [7.991, 5.993, 9.866], [7.993, 3.996, 11.178], [1.996, 3.998, 12.499], [1.993, 5.999, 13.813], [7.984, 5.993, 15.124], [3.995, 7.991, 0.663], [5.985, 7.989, 1.993], [5.99, 1.995, 3.307], [3.995, 1.997, 4.621], [3.994, 7.99, 5.931], [5.994, 7.99, 7.241], [5.993, 1.998, 8.554], [3.995, 1.998, 9.868], [3.996, 7.99, 11.181], [5.995, 7.99, 12.496], [5.997, 2.004, 13.8], [3.995, 1.998, 15.099], [4.007, 3.993, 0.663], [5.985, 3.995, 2.003], [5.99, 5.994, 3.308], [3.993, 5.992, 4.618], [3.995, 3.995, 5.931], [5.994, 3.995, 7.241], [5.993, 5.992, 8.554], [3.995, 5.993, 9.868], [3.993, 3.996, 11.181], [5.995, 3.996, 12.486], [5.997, 5.987, 13.802], [4.001, 5.993, 15.107], [7.959, 0.006, 16.485], [2.005, -0.001, 17.859], [2.025, 2.03, 19.229], [7.963, 1.996, 20.597], [0.025, 0.013, 21.972], [2.014, 0.032, 23.272], [2.028, 1.969, 24.636], [0.0, 1.998, 25.969], [0.02, 3.991, 16.485], [2.004, 3.996, 17.851], [2.025, 5.96, 19.241], [7.99, 5.992, 20.639], [7.958, 3.981, 21.972], [2.014, 3.964, 23.271], [2.028, 6.025, 24.64], [7.986, 5.993, 26.025], [4.025, 0.005, 16.464], [5.984, 0.025, 17.873], [5.965, 1.967, 19.23], [4.02, 1.997, 20.588], [3.97, 0.012, 21.913], [5.977, 0.027, 23.278], [5.962, 2.027, 24.637], [3.995, 1.998, 25.967], [3.973, 3.992, 16.464], [5.983, 3.971, 17.882], [5.965, 6.026, 19.242], [3.996, 5.992, 20.626], [4.03, 3.983, 21.913], [5.977, 3.967, 23.277], [5.961, 5.961, 24.64], [3.999, 5.993, 26.018], [7.953, 0.016, 27.414], [2.016, 0.007, 28.752], [2.033, 2.023, 30.142], [7.963, 1.996, 31.502], [0.028, 3.98, 27.414], [2.016, 3.988, 28.761], [2.033, 5.967, 30.131], [7.99, 5.992, 31.52], [4.032, 0.014, 27.351], [5.973, 0.033, 28.783], [5.957, 1.974, 30.143], [4.021, 1.996, 31.514], [3.965, 3.983, 27.351], [5.972, 3.963, 28.775], [5.957, 6.019, 30.132], [3.996, 5.992, 31.528]]}, "run_times": ["r²SCAN+rVV10 relaxation of a strained layer in VASP, 2 runs (4 to 32 atoms): 81 to 1,231 s each on 16 vCPUs (AMD EPYC).", "r²SCAN and HSE06 levels of a strained layer in VASP, 2 runs (4 to 32 atoms): 28 to 1,448 s each on 16 vCPUs (AMD EPYC, Intel Xeon).", "r²SCAN levels of a strained layer, without and with spin–orbit coupling, in VASP, 2 runs (4 to 32 atoms): 25 to 549 s each on 16 vCPUs (AMD EPYC, Intel Xeon).", "r²SCAN relaxation of the superlattice in VASP (96 atoms): 698 s on 60 vCPUs (AMD EPYC)."]}